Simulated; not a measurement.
{"formula": "AgGaSe2", "space_group": "I-42d", "property": "electronic permittivity and Born charges", "method": {"name": "HSE06 perturbation theory, with the ions held, on the structure from r²SCAN", "program": "dft", "known_error": "In our tests of HSE06 on 19 crystals without moments, the electronic permittivity was typically 2% from the measured one, and at worst 35% too low."}, "notes": ["The structure's stability wasn't tested in HSE06.", "The remaining notes are on the crystal's structure and ground state.", "r²SCAN puts Cu's and Ag's filled d levels too high, so such a compound's gap is typically 0.6 to 1.1 eV too narrow, and can close."], "caution": "Some of these results are doubtful; see the notes after them.", "values": {"electronic_permittivity": null, "refractive_index": null, "principal_refractive_indices": null, "birefringence": null, "reflectance_below_the_gap": null, "electronic_polarisability_Å3_per_formula_unit": null, "electronic_permittivity_tensor": null, "born_charges_e": null}, "structure": {"cell": {"a": 6.016, "c": 10.995}, "sites": [["Ag", "4a", 0, 0, 0], ["Ga", "4b", 0, 0, 0.5], ["Se", "8d", 0.2823, 0.25, 0.125]], "relaxed_in": "r²SCAN", "starting_structure": "a measured one from the Crystallography Open Database"}, "measured": ["The measured refractive index is 2.684, for light of 1,045 nm polarised along c (quoted by Sun et al., Molecules, 2023).", "The measured refractive index is 2.704, for light of 1,045 nm polarised in the basal plane (quoted by Sun et al., Molecules, 2023).", "An index that is measured with visible or near-infrared light lies above its long-wavelength limit, and the more so the nearer the light is to the gap."], "ground_state": {"method": "r²SCAN", "program": "dft", "energy_above_hull_meV_per_atom": 0, "magnetic_order": "none"}, "notes_on_the_results": {"notes": ["The numbers that follow are only as calculated, and are too unsure to count as results. The response to a field didn't converge with the k-points of our usual mesh, and no finer one was run.", "Electronic permittivity ε∞, with the ions held: 6.70 in the plane of a and b and 6.49 along c, with a mean of 6.63. Well below the gap and above the vibrations, the mean gives a refractive index of 2.575, and the birefringence is 0.042, with the lower index for a field along c.", "Born charges in e, as means over directions: Ag +1.20, Ga +2.73, Se −1.96 (principal values −2.75, −1.76 and −1.38).", "Where the gap without exact exchange is narrow or closed, as it is here, HSE06's electronic permittivity can be far off."]}, "run_times": {"this_property": ["HSE06 single point (8 atoms, 36 k-points): 39 s on 16 vCPUs (Intel Xeon).", "HSE06 DFPT permittivity and Born charges with their ground state (8 atoms, 36 k-points): 8.2 min on 16 vCPUs (Intel Xeon).", "Together these used 2.4 vCPU-hours."]}}